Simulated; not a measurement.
{"formula": "CuTeF6", "space_group": "P-1", "property": "Bader charges", "method": {"name": "r²SCAN+U (U = 3 eV on Cu), with Bader's analysis of the density", "program": "our DFT code", "known_error": "In our tests on over 100 crystals, our DFT code's and VASP's mean charges of an element differed by 0.01 e in the median, and by about 0.3 e at most, in perchlorates, where our DFT code's match a calculation with all the electrons."}, "notes": ["A Bader charge is not an oxidation state: in a salt it's usually smaller, and in an alloy it also counts how the atoms share the space.", "Our own script averages the atoms' charges, and gives any maximum of the density on a bond between two like atoms of a non-metal or metalloid to those atoms.", "The values leave out spin–orbit coupling.", "The remaining notes are on the crystal's structure and ground state.", "In our tests on five chlorides and bromides, the gap in r²SCAN with a U was up to 1.5 eV too narrow. We have tested no fluoride, whose gap may be several eV too narrow.", "r²SCAN+U can choose the wrong magnetic order, or give one to a crystal that really has none.", "With a U, an order of the d orbitals can distort a crystal far more than it really does."], "structure": {"cell": {"a": 5.148, "b": 5.263, "c": 5.566, "alpha": 63.34, "beta": 64.61, "gamma": 60.79}, "sites": [["Cu", "1a", 0, 0, 0], ["Te", "1h", 0.5, 0.5, 0.5], ["F", "2i", 0.1182, 0.3817, 0.75], ["F", "2i", 0.2352, 0.893, 0.2406], ["F", "2i", 0.3883, 0.7536, 0.7485]], "relaxed_in": "r²SCAN+U (U = 3 eV on Cu)", "starting_structure": "a calculated one from the Alexandria database"}, "values": {"mean_charges_e": {"Cu": 1.48, "Te": 2.81, "F": -0.72}, "mean_basin_volumes_Å3": {"Cu": 8.8, "Te": 13.0, "F": 15.2}}, "ground_state": {"method": "r²SCAN+U", "program": "our DFT code", "energy_above_hull_meV_per_atom": 119, "magnetic_order": "antiferromagnetic"}, "notes_on_the_results": {"notes": ["The remaining notes are on the crystal's structure and ground state.", "The crystal's relaxation began in space group R-3 with 8 atoms in the primitive cell, and didn't keep that symmetry."]}, "run_times": {"this_property": ["Our DFT code, r²SCAN+U single point with Bader charges (16 atoms, 196 k-points, spin-polarised): 35 s on 16 vCPUs (AMD EPYC)."]}}